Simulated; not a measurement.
{"formula": "CaZn2P2", "space_group": "P-3m1", "property": "dielectric response", "method": {"name": "r²SCAN perturbation theory, at 0 K", "program": "dft", "known_error": "In our tests against measurements, in r²SCAN, electronic permittivities of main-group and closed-shell compounds were typically 4% too high (65 crystals), and static ones under 20 were 4% off (85, mostly measured at room temperature)."}, "notes": ["In our tests on crystals that have gaps under 1.5 eV and no Pb or Bi, the electronic permittivity was up to 40% off.", "The indices and the reflectance, at normal incidence, hold well below the gap and above the vibrations, and the polarisability is by Clausius and Mossotti's relation. A single permittivity is a mean over directions, and the single index and the reflectance follow from the mean electronic permittivity. The principal indices are listed lowest first, and the birefringence is their spread.", "Tensors have x along a and y in the plane of a and b, and a Born tensor is that of the atom at its site's listed position, with a row for each direction of the field.", "The listed frequencies are harmonic, at Γ and transverse, with each degenerate set given once. Stability away from Γ wasn't calculated.", "The remaining notes are on the crystal's structure and ground state.", "The gap in r²SCAN is typically 20 to 30% too narrow, by our tests."], "structure": {"cell": {"a": 4.014, "c": 6.811}, "sites": [["Ca", "1a", 0, 0, 0], ["Zn", "2d", "1/3", "2/3", 0.3668], ["P", "2d", "1/3", "2/3", 0.7366]], "relaxed_in": "r²SCAN", "starting_structure": "a measured one from the Crystallography Open Database"}, "values": {"static_permittivity": 17.5, "electronic_permittivity": 9.65, "ionic_permittivity": 7.85, "refractive_index": 3.11, "principal_refractive_indices": [3.062, 3.128, 3.128], "birefringence": 0.067, "reflectance_below_the_gap": 0.263, "electronic_polarisability_Å3_per_formula_unit": 16.8, "static_permittivity_tensor": [[15.8, 0, 0], [0, 15.8, 0], [0, 0, 20.8]], "electronic_permittivity_tensor": [[9.79, 0, 0], [0, 9.79, 0], [0, 0, 9.37]], "born_charges_e": [{"site": "Ca", "mean": 2.63, "tensor": [[2.26, 0, 0], [0, 2.26, 0], [0, 0, 3.37]]}, {"site": "Zn", "mean": 1.77, "tensor": [[1.89, 0, 0], [0, 1.89, 0], [0, 0, 1.54]]}, {"site": "P", "mean": -3.09, "tensor": [[-3.02, 0, 0], [0, -3.02, 0], [0, 0, -3.22]]}], "infrared_active_frequencies_cm-1": [156, 214, 231, 272], "permittivity_that_each_adds": [0.25, 3.54, 0.28, 3.78], "other_optical_frequencies_cm-1": [92, 134, 280, 303], "highest_polar_longitudinal_frequency_cm-1": 342}, "ground_state": {"method": "r²SCAN", "program": "dft", "energy_above_hull_meV_per_atom": 0, "magnetic_order": "none"}, "notes_on_the_results": {"notes": ["Of the 7.85 that the ions add to the mean permittivity, 3.78 comes from the vibration at 272 cm⁻¹ (kinetic energy 73% P and 19% Zn) and 3.54 from that at 214 cm⁻¹ (73% P and 18% Zn). The lowest vibration that adds 0.1 or more is at 156 cm⁻¹ (76% Ca and 24% Zn), and adds 0.25. The polar vibrations' mean frequency, weighted by what each adds and taken over inverse squares, is 234 cm⁻¹.", "The lowest optical vibration's kinetic energy is 77% Zn and 23% P, and the highest one's 99% P.", "The structure's symmetry forbids piezoelectricity."]}, "run_times": {"this_property": ["r²SCAN DFPT Γ-point phonons, permittivity and Born charges with their ground state (5 atoms, 288 k-points, 1,120-point k-mesh for the field's response in a reduced basis): 2.1 min on 16 vCPUs (Intel Xeon)."]}}